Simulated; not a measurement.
{"material": "amorphous SiO₂/largely crystalline HfO₂ with an oxide layer of 50% Al and 50% In", "family": "dipole layers between amorphous silica and largely crystalline hafnia", "design": {"dopant": "Al", "codopant": "In", "share": 50}, "added_cations_1e14_per_cm2": {"Al": 3.63, "In": 3.63}, "method": "Learned potentials made this structure. NEP89 quenched the two films, and PET-MAD relaxed them, and then, with every mass set to 25 u, melted the middle of the stack at 5000 K, held it at 3200 K for 4.5 ps, cooled it to 1400 K in 9 ps and then to 100 K, and relaxed it. r²SCAN at 500 eV (PAW, Γ point, dipole correction) then relaxed it for up to 12 steps, towards 0.12 eV/Å. Atoms tagged 0 stayed where the potentials put them, and those tagged 2 moved as one body. The undoped stacks' and crystalline oxides' values were calculated beforehand in the DFT code, with the same PAW files. A threshold shift is the vacuum step of a blank, which is the same stack with a layer of HfO₂, less this stack's.", "check_against_measurements": "This method missed its check: for six elements, differences between mean shifts were 0.32 V off, where 0.25 was allowed and predicting no change gives 0.44. That supports a large change's direction, and not its size. The other quantities are unchecked. Measured with Al alone, in other stacks: +40 mV for each 10¹⁴/cm² (Suarez-Segovia et al., IEEE Electron Device Letters), and +0.12 V for 0.56 nm of its oxide (Zheng et al., IEEE Transactions on Electron Devices, 2022). No measured shift was compared for In.", "limits": "There is no silicon channel, gate metal or fixed charge, and the layer was put at the interface by hand. The potentials have no explicit long-range electrostatics. PET-MAD's energies favour large dipoles more than r²SCAN's do, so it probably exaggerates differences between layers. The slab's free faces can set its gap. The melt's height is fixed by an assumed volume for each oxide, which the added thickness mostly repeats.", "note": "This is one small glass. Its step scatters from glass to glass by 0.6 to 1.2 V, depending on the layer, so only the mean of many is a prediction. A state's shares are as the DFT code divides it among the atoms, and another division would give other shares.", "zero_of_the_shifts": "The blank only adds HfO₂ to HfO₂, which should shift nothing, yet its vacuum step lies 0.26 ± 0.05 V from that of the stack with no layer, for an unknown cause. So the zero of these shifts is unsure by about that much, and those from the blank were mostly more negative than the measured ones.", "threshold_shift_of_all_cells_V": {"mean": 0.037, "standard_error": 0.075, "cells": 128, "mean_from_the_stack_with_no_layer": 0.302}, "r2SCAN": {"vacuum_step_hafnia_less_silica_eV": -2.905, "slab_gap_eV": 2.654, "highest_filled_state_shares": {"O": 0.95, "Si": 0.03, "Hf": 0.0, "Al": 0.0, "In": 0.02}, "lowest_empty_state_shares": {"O": 0.51, "Si": 0.01, "Hf": 0.12, "Al": 0.01, "In": 0.36}, "threshold_shift_V": 1.361, "largest_force_left_eV_per_angstrom": 0.087, "dopants": {"Al": {"effective_coordination_number": 4.13, "oxygen_bond_angstrom": 1.794, "share_of_its_oxygens_on_Si": 0.53, "share_of_its_oxygens_on_Hf": 0.53}, "In": {"effective_coordination_number": 4.51, "oxygen_bond_angstrom": 2.122, "share_of_its_oxygens_on_Si": 0.72, "share_of_its_oxygens_on_Hf": 0.39}}, "Si_O_Si_bridges": 37, "oxygens_on_one_Si": 22, "O_O_bonds": 0}, "structure_from_the_learned_potentials": {"cell_angstrom": [10.5, 10.5, 29.0], "elements": "O Si Si Si O O O Si O O O O O O O Si O O Si Si O O Si O O Si O O Si O Si O Si O Si O O O Si O O O O O Si Si O O O Si O O O O Si O O Si O O O O O Si O Si O Si Si Si O O O O O Hf O Hf O O Hf Hf Hf Hf Hf O O O Hf O O O O Hf O Hf O O O O O O O O O O O O O Hf O Hf Hf O Hf Hf O O O O Hf Hf O O O Hf O O Hf O Hf Hf Hf O O O Hf O O O O Hf O O O O O O O O Al O Al O O In In Al O O In O Al In", "tags": "11101010011010101100010010001110100001111110111101101010100001010011101011112111111121212122222122121222122212212221111121112221112222112212212111111111111111111111", "positions_angstrom": [[2.048, 8.048, 9.322], [7.34, 9.309, 10.466], [0.525, 7.289, 15.188], [6.634, 8.382, 7.564], [5.991, 0.937, 13.542], [3.826, 2.789, 8.879], [8.517, 10.421, 10.373], [9.465, 2.589, 8.331], [0.504, 2.255, 7.868], [7.973, 7.886, 10.905], [2.69, 5.786, 11.789], [0.215, 10.23, 7.825], [3.532, 8.35, 11.866], [9.564, 5.928, 6.144], [6.172, 9.868, 11.443], [0.152, 10.073, 6.19], [1.05, 5.493, 9.88], [7.235, 4.997, 11.701], [8.408, 1.641, 5.895], [4.251, 2.934, 7.339], [5.741, 6.997, 7.566], [2.37, 0.365, 15.404], [5.97, 5.375, 7.486], [7.142, 5.053, 6.423], [5.148, 6.396, 10.885], [5.689, 0.572, 6.157], [8.088, 7.968, 7.02], [10.138, 7.206, 8.454], [8.54, 1.418, 11.02], [9.293, 6.288, 12.525], [6.05, 5.065, 10.575], [8.391, 1.663, 7.529], [4.013, 2.772, 10.476], [6.766, 9.087, 9.006], [2.854, 0.858, 6.202], [1.548, 0.157, 5.53], [4.211, 0.313, 5.487], [1.32, 0.736, 10.051], [0.797, 7.092, 9.575], [7.173, 6.616, 13.963], [5.085, 3.835, 10.955], [9.301, 8.962, 12.836], [2.522, 3.269, 10.936], [4.683, 4.481, 7.04], [9.301, 7.731, 11.824], [3.777, 10.459, 16.082], [4.402, 6.525, 13.512], [9.29, 2.378, 9.916], [3.076, 2.492, 6.277], [7.989, 5.476, 13.085], [0.551, 4.012, 12.115], [6.43, 4.784, 8.922], [0.179, 7.832, 10.953], [9.149, 4.119, 7.935], [3.96, 6.808, 11.975], [2.651, 0.53, 7.813], [1.726, 7.214, 16.324], [9.586, 7.378, 6.921], [9.504, 0.503, 5.496], [8.792, 3.213, 5.496], [6.974, 1.133, 5.306], [4.42, 1.384, 11.255], [6.045, 9.573, 6.651], [5.86, 0.894, 11.941], [5.433, 1.809, 7.193], [8.686, 4.574, 6.441], [9.41, 1.488, 12.347], [9.758, 1.342, 15.714], [1.656, 4.72, 11.203], [1.196, 0.878, 8.446], [6.996, 1.85, 11.258], [10.424, 8.464, 6.024], [8.459, 2.638, 20.013], [3.287, 2.628, 18.04], [1.282, 2.704, 19.756], [9.572, 4.507, 15.863], [10.201, 1.284, 21.879], [3.152, 4.041, 19.51], [5.035, 7.956, 19.994], [5.203, 5.189, 19.493], [8.3, 1.506, 18.201], [10.184, 4.092, 19.372], [1.488, 6.616, 18.342], [3.199, 9.334, 19.583], [6.701, 5.063, 23.267], [1.49, 7.911, 20.059], [4.952, 9.015, 23.632], [4.946, 2.698, 20.048], [4.952, 7.647, 22.161], [6.68, 0.186, 18.064], [3.197, 3.813, 21.682], [6.701, 6.531, 21.873], [10.204, 3.813, 21.684], [10.2, 5.062, 23.27], [3.199, 1.284, 21.876], [10.219, 9.138, 19.634], [4.948, 3.766, 23.632], [1.454, 9.012, 23.633], [10.089, 7.682, 18.256], [10.2, 6.532, 21.877], [1.381, 10.327, 19.385], [1.453, 3.765, 23.644], [1.45, 0.955, 23.694], [8.451, 0.958, 23.693], [1.384, 8.3, 14.18], [8.447, 6.21, 23.691], [6.708, 3.811, 21.684], [4.952, 0.956, 23.686], [1.427, 5.2, 19.867], [4.951, 2.397, 22.16], [6.708, 9.06, 21.678], [5.011, 1.432, 18.362], [1.45, 7.647, 22.159], [1.45, 6.208, 23.691], [8.452, 7.649, 22.159], [4.828, 6.738, 18.27], [6.597, 2.76, 18.062], [0.212, 5.17, 17.67], [1.68, 0.198, 12.588], [6.854, 7.758, 18.062], [10.201, 10.309, 23.264], [6.745, 9.265, 19.546], [4.907, 10.476, 19.805], [3.202, 5.451, 18.053], [3.203, 6.533, 21.877], [6.703, 10.312, 23.263], [10.203, 9.061, 21.677], [5.081, 0.992, 16.116], [6.788, 3.994, 19.641], [8.37, 5.293, 19.423], [1.45, 2.4, 22.168], [8.453, 2.401, 22.166], [3.2, 10.308, 23.263], [8.456, 3.767, 23.643], [3.234, 7.955, 18.182], [10.433, 2.716, 15.319], [3.2, 5.061, 23.268], [6.704, 1.283, 21.874], [9.296, 3.227, 17.694], [4.953, 6.209, 23.694], [8.454, 9.015, 23.634], [7.014, 7.313, 15.741], [3.2, 9.06, 21.676], [8.389, 7.93, 20.054], [10.194, 0.089, 14.746], [8.105, 1.31, 15.894], [3.411, 0.062, 17.718], [4.376, 9.094, 15.552], [8.38, 4.399, 14.227], [9.595, 8.009, 15.482], [8.474, 6.816, 18.437], [7.332, 9.374, 15.135], [6.558, 0.534, 15.132], [5.208, 6.633, 16.291], [10.214, 0.843, 17.253], [0.829, 1.986, 11.859], [2.074, 9.383, 10.928], [1.377, 10.087, 14.165], [8.201, 6.015, 16.754], [0.265, 5.739, 14.887], [1.585, 1.413, 18.043], [8.684, 10.429, 19.483], [8.979, 9.279, 14.46], [3.474, 7.329, 15.059]]}, "structure_after_r2SCAN": {"cell_angstrom": [10.5, 10.5, 29.0], "elements": "O Si Si Si O O O Si O O O O O O O Si O O Si Si O O Si O O Si O O Si O Si O Si O Si O O O Si O O O O O Si Si O O O Si O O O O Si O O Si O O O O O Si O Si O Si Si Si O O O O O Hf O Hf O O Hf Hf Hf Hf Hf O O O Hf O O O O Hf O Hf O O O O O O O O O O O O O Hf O Hf Hf O Hf Hf O O O O Hf Hf O O O Hf O O Hf O Hf Hf Hf O O O Hf O O O O Hf O O O O O O O O Al O Al O O In In Al O O In O Al In", "tags": "11101010011010101100010010001110100001111110111101101010100001010011101011112111111121212122222122121222122212212221111121112221112222112212212111111111111111111111", "positions_angstrom": [[2.098, 8.05, 9.274], [7.371, 9.304, 10.444], [0.564, 7.339, 15.069], [6.634, 8.382, 7.564], [6.005, 0.989, 13.471], [3.826, 2.789, 8.879], [8.554, 10.409, 10.359], [9.465, 2.589, 8.331], [0.504, 2.255, 7.868], [8.007, 7.876, 10.861], [2.711, 5.79, 11.79], [0.215, 10.23, 7.825], [3.534, 8.35, 11.84], [9.564, 5.928, 6.144], [6.215, 9.859, 11.441], [0.152, 10.073, 6.19], [1.103, 5.506, 9.85], [7.24, 5.01, 11.65], [8.408, 1.641, 5.895], [4.251, 2.934, 7.339], [5.741, 6.997, 7.566], [2.393, 0.442, 15.331], [5.97, 5.375, 7.486], [7.142, 5.053, 6.423], [5.15, 6.408, 10.802], [5.689, 0.572, 6.157], [8.088, 7.968, 7.02], [10.138, 7.206, 8.454], [8.56, 1.407, 10.998], [9.349, 6.272, 12.422], [6.047, 5.067, 10.54], [8.391, 1.663, 7.529], [4.021, 2.781, 10.466], [6.766, 9.087, 9.006], [2.854, 0.858, 6.202], [1.548, 0.157, 5.53], [4.211, 0.313, 5.487], [1.32, 0.745, 10.044], [0.843, 7.096, 9.525], [7.258, 6.678, 13.854], [5.085, 3.847, 10.962], [9.349, 8.952, 12.764], [2.538, 3.28, 10.933], [4.683, 4.481, 7.04], [9.351, 7.727, 11.747], [3.826, 10.525, 15.95], [4.496, 6.52, 13.424], [9.323, 2.378, 9.92], [3.076, 2.492, 6.277], [8.033, 5.497, 12.99], [0.559, 4.033, 12.085], [6.43, 4.784, 8.922], [0.24, 7.848, 10.905], [9.149, 4.119, 7.935], [3.987, 6.811, 11.907], [2.651, 0.53, 7.813], [1.775, 7.235, 16.193], [9.586, 7.378, 6.921], [9.504, 0.503, 5.496], [8.792, 3.213, 5.496], [6.974, 1.133, 5.306], [4.437, 1.376, 11.204], [6.045, 9.573, 6.651], [5.878, 0.898, 11.873], [5.433, 1.809, 7.193], [8.686, 4.574, 6.441], [9.408, 1.481, 12.342], [9.802, 1.392, 15.575], [1.676, 4.733, 11.181], [1.196, 0.878, 8.446], [7.012, 1.842, 11.183], [10.424, 8.464, 6.024], [8.507, 2.688, 19.872], [3.338, 2.679, 17.884], [1.341, 2.747, 19.599], [9.621, 4.552, 15.735], [10.251, 1.345, 21.717], [3.212, 4.089, 19.342], [5.083, 8.014, 19.842], [5.275, 5.244, 19.325], [8.359, 1.547, 18.066], [10.249, 4.141, 19.229], [1.545, 6.662, 18.195], [3.253, 9.391, 19.421], [6.751, 5.124, 23.105], [1.545, 7.975, 19.903], [5.002, 9.076, 23.47], [4.998, 2.762, 19.891], [5.003, 7.708, 21.999], [6.736, 0.233, 17.917], [3.247, 3.873, 21.52], [6.751, 6.592, 21.711], [10.254, 3.873, 21.522], [10.251, 5.122, 23.108], [3.249, 1.344, 21.714], [10.279, 9.198, 19.467], [4.998, 3.827, 23.47], [1.504, 9.072, 23.471], [10.141, 7.724, 18.115], [10.25, 6.592, 21.715], [1.43, 10.39, 19.22], [1.503, 3.826, 23.482], [1.5, 1.015, 23.532], [8.501, 1.019, 23.531], [1.425, 8.359, 14.082], [8.497, 6.27, 23.529], [6.758, 3.871, 21.522], [5.002, 1.017, 23.524], [1.494, 5.254, 19.732], [5.002, 2.458, 21.998], [6.758, 9.121, 21.516], [5.072, 1.488, 18.218], [1.5, 7.707, 21.997], [1.5, 6.269, 23.529], [8.502, 7.709, 21.997], [4.878, 6.796, 18.114], [6.664, 2.805, 17.921], [0.277, 5.21, 17.54], [1.746, 0.251, 12.525], [6.916, 7.815, 17.926], [10.251, 10.369, 23.102], [6.799, 9.318, 19.391], [4.962, 10.536, 19.664], [3.261, 5.505, 17.907], [3.253, 6.593, 21.715], [6.753, 10.373, 23.101], [10.253, 9.122, 21.515], [5.134, 1.047, 16.002], [6.853, 4.054, 19.48], [8.437, 5.345, 19.285], [1.5, 2.46, 22.006], [8.503, 2.462, 22.004], [3.25, 10.369, 23.101], [8.506, 3.827, 23.481], [3.295, 8.016, 18.022], [10.512, 2.755, 15.21], [3.25, 5.122, 23.106], [6.755, 1.344, 21.712], [9.36, 3.268, 17.568], [5.003, 6.269, 23.532], [8.504, 9.076, 23.472], [7.085, 7.371, 15.616], [3.25, 9.121, 21.514], [8.447, 7.977, 19.904], [10.241, 0.121, 14.647], [8.153, 1.386, 15.759], [3.476, 0.111, 17.59], [4.397, 9.162, 15.389], [8.402, 4.428, 14.15], [9.642, 8.062, 15.401], [8.527, 6.866, 18.299], [7.39, 9.441, 15.048], [6.615, 0.594, 15.026], [5.274, 6.699, 16.154], [10.242, 0.881, 17.12], [0.821, 2.007, 11.801], [2.102, 9.397, 10.872], [1.423, 10.141, 14.08], [8.259, 6.054, 16.637], [0.287, 5.797, 14.759], [1.63, 1.464, 17.854], [8.728, 10.472, 19.353], [9.029, 9.322, 14.363], [3.523, 7.381, 14.907]]}, "run_times": ["melt and quench of 2 cells with the learned potential PET-MAD, 64 runs (164 atoms): 1,983 to 5,738 s each on 4 vCPUs (AMD EPYC, Intel Xeon).", "r²SCAN relaxation, 128 runs (164 atoms): 97 to 1,461 s each on 16 vCPUs (AMD EPYC, Intel Xeon).", "HSE06 single point, 4 runs (164 atoms): 412 to 609 s each on 16 vCPUs (AMD EPYC)."]}